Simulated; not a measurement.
{"formula": "Na2LiBiMg2O6", "space_group": "C2/m", "property": "spin–orbit splittings at the band edges", "method": {"name": "r²SCAN with spin–orbit coupling", "program": "dft", "known_error": "In our tests on 11 semiconductors with no atom heavier than tellurium, r²SCAN's split-off energies were typically 5% under the measured ones (in Carrier and Wei, arXiv:cond-mat/0403409), while its gaps are usually too narrow, and its spin splittings have had only one test against measurement (Sakano et al., arXiv:1205.3005)."}, "notes": ["The bands, and so the gap, were made self-consistent with spin–orbit coupling, with no atom moved.", "The crystal has an inversion, which with time reversal keeps every level twofold, so no band's spins are split.", "Coordinates of k are in the reciprocal axes of the conventional cell.", "The remaining notes are on the crystal's structure and ground state.", "The gap in r²SCAN is typically 20 to 30% too narrow, by our tests."], "structure": {"cell": {"a": 5.382, "b": 9.364, "c": 5.577, "beta": 109.24}, "sites": [["Na", "4g", 0, 0.3278, 0], ["Li", "2a", 0, 0, 0], ["Bi", "2d", 0, 0.5, 0.5], ["Mg", "4h", 0, 0.1648, 0.5], ["O", "4i", 0.2397, 0, 0.7154], ["O", "8j", 0.2431, 0.3375, 0.7155]], "relaxed_in": "r²SCAN", "starting_structure": "a calculated one from the Open Quantum Materials Database"}, "values": {"r²SCAN_gap_without_the_coupling_eV": 2.7, "r²SCAN_gap_with_the_coupling_eV": 2.73, "valence_top_at": "zone-boundary point k = (0, 1, 0)", "conduction_bottom_at": "Γ", "valence_spin_splitting_meV": 0, "valence_spin_splitting_coefficient_α_eV_Å": 0, "conduction_spin_splitting_meV": 0, "conduction_spin_splitting_coefficient_α_eV_Å": 0}, "ground_state": {"method": "r²SCAN", "program": "dft", "energy_above_hull_meV_per_atom": 13, "magnetic_order": "none"}, "notes_on_the_results": {"notes": ["Without the coupling, neither edge is a threefold level that lies clear of the other bands, so no split-off energy is given."]}, "run_times": {"this_property": ["r²SCAN+SOC single point with band energies (12 atoms, 80 k-points, with a search for the band edges over many further k-points): 9 s on 16 vCPUs (Intel Xeon)."]}}